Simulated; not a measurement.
{"formula": "GdCuZn2", "space_group": "Cmcm", "property": "Bader charges", "method": {"name": "r²SCAN, with Bader's analysis of the density", "program": "our DFT code", "known_error": "In our tests on over 100 crystals, our DFT code's and VASP's mean charges of an element differed by 0.01 e in the median, and by about 0.3 e at most, in perchlorates, where our DFT code's match a calculation with all the electrons."}, "notes": ["A Bader charge is not an oxidation state: in a salt it's usually smaller, and in an alloy it also counts how the atoms share the space.", "Our own script averages the atoms' charges, and gives any maximum of the density on a bond between two like atoms of a non-metal or metalloid to those atoms.", "Electrons between the atoms, as in an electride, count as an atom's unless the density has a maximum there.", "The remaining notes are on the crystal's structure and ground state.", "r²SCAN can choose the wrong magnetic order in a metal."], "values": {"mean_charges_e": {"Gd": 1.42, "Cu": -0.71, "Zn": -0.36}, "mean_basin_volumes_Å3": {"Gd": 18.1, "Cu": 16.8, "Zn": 17.5}}, "structure": {"cell": {"a": 4.235, "b": 9.615, "c": 6.869}, "sites": [["Gd", "4c", 0, 0.0734, 0.25], ["Cu", "4c", 0, 0.7835, 0.25], ["Zn", "8f", 0, 0.3612, 0.0598]], "relaxed_in": "r²SCAN", "starting_structure": "a calculated one from the Alexandria database"}, "ground_state": {"method": "r²SCAN", "program": "our DFT code", "energy_above_hull_meV_per_atom": 15, "magnetic_order": "ferromagnetic"}, "run_times": {"this_property": ["Our DFT code, r²SCAN single point with Bader charges (8 atoms, 600 k-points, spin-polarised): 65 s on 16 vCPUs (Intel Xeon)."]}}